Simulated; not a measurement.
{"material": "amorphous SiO₂/largely crystalline HfO₂ with an oxide layer of 75% Sc and 25% Ga", "family": "dipole layers between amorphous silica and largely crystalline hafnia", "design": {"dopant": "Ga", "codopant": "Sc", "share": 75}, "added_cations_1e14_per_cm2": {"Ga": 1.81, "Sc": 5.44}, "method": "Learned potentials made this structure. NEP89 quenched the two films, and PET-MAD relaxed them, and then, with every mass set to 25 u, melted the middle of the stack at 5000 K, held it at 3200 K for 4.5 ps, cooled it to 1400 K in 9 ps and then to 100 K, and relaxed it. r²SCAN at 500 eV (PAW, Γ point, dipole correction) then relaxed it for up to 12 steps, towards 0.12 eV/Å. Atoms tagged 0 stayed where the potentials put them, and those tagged 2 moved as one body. The undoped stacks' and crystalline oxides' values were calculated beforehand in the DFT code, with the same PAW files. A threshold shift is the vacuum step of a blank, which is the same stack with a layer of HfO₂, less this stack's.", "check_against_measurements": "This method missed its check: for six elements, differences between mean shifts were 0.32 V off, where 0.25 was allowed and predicting no change gives 0.44. That supports a large change's direction, and not its size. The other quantities are unchecked. No measured shift was compared for Ga. Measured with Sc alone, in other stacks: −0.05 V for a whole film of its oxide, with fixed charge taken out (Adachi et al., ECS Transactions 11(4), 157, 2007).", "limits": "There is no silicon channel, gate metal or fixed charge, and the layer was put at the interface by hand. The potentials have no explicit long-range electrostatics. PET-MAD's energies favour large dipoles more than r²SCAN's do, so it probably exaggerates differences between layers. The slab's free faces can set its gap. The melt's height is fixed by an assumed volume for each oxide, which the added thickness mostly repeats.", "note": "This is one small glass. Its step scatters from glass to glass by 0.6 to 1.2 V, depending on the layer, so only the mean of many is a prediction. A state's shares are as the DFT code divides it among the atoms, and another division would give other shares.", "zero_of_the_shifts": "The blank only adds HfO₂ to HfO₂, which should shift nothing, yet its vacuum step lies 0.26 ± 0.05 V from that of the stack with no layer, for an unknown cause. So the zero of these shifts is unsure by about that much, and those from the blank were mostly more negative than the measured ones. This layer's mean shift is negative from the blank and positive from the stack with no layer, so the calculation doesn't show which way it moves a threshold.", "threshold_shift_of_all_cells_V": {"mean": -0.206, "standard_error": 0.065, "cells": 125, "mean_from_the_stack_with_no_layer": 0.062}, "r2SCAN": {"vacuum_step_hafnia_less_silica_eV": -1.86, "slab_gap_eV": 3.544, "highest_filled_state_shares": {"Si": 0.04, "O": 0.94, "Hf": 0.0, "Sc": 0.0, "Ga": 0.01}, "lowest_empty_state_shares": {"Si": 0.03, "O": 0.49, "Hf": 0.03, "Sc": 0.03, "Ga": 0.41}, "threshold_shift_V": -0.115, "largest_force_left_eV_per_angstrom": 0.112, "dopants": {"Ga": {"effective_coordination_number": 4.21, "oxygen_bond_angstrom": 1.921, "share_of_its_oxygens_on_Si": 0.9, "share_of_its_oxygens_on_Hf": 0.2}, "Sc": {"effective_coordination_number": 5.11, "oxygen_bond_angstrom": 2.075, "share_of_its_oxygens_on_Si": 0.56, "share_of_its_oxygens_on_Hf": 0.4}}, "Si_O_Si_bridges": 38, "oxygens_on_one_Si": 20, "O_O_bonds": 0}, "structure_from_the_learned_potentials": {"cell_angstrom": [10.5, 10.5, 29.0], "elements": "Si Si O O O Si O Si Si O O Si O O Si O O O O O O Si O O Si Si Si Si O O O Si O O O O Si O Si O O O O O Si O O O Si O O Si O Si O O Si O O O Si O Si O O O O O Si O Si O O O O Hf O Hf O Hf O O Hf O Hf Hf O O Hf O O O Hf O Hf O Hf O O O Hf O Hf O Hf Hf O Hf O O O O O O O O O O O O Hf O O O O Hf Hf O O Hf O O O Hf Hf Hf O Hf O O Hf O O O Sc O Ga Sc O O O O O O Sc O Sc Sc Ga O O Sc O O", "tags": "01101100010001111011011010111101100111011111110010010011101000001100010021211111222212222112121221111122111221211121212122121212122221222111221111111111111111111111", "positions_angstrom": [[5.265, 9.789, 6.409], [7.576, 5.732, 9.436], [3.274, 1.48, 15.469], [4.364, 3.748, 6.813], [8.571, 5.041, 10.514], [1.444, 5.243, 12.749], [2.082, 4.79, 7.464], [4.171, 7.804, 8.422], [0.012, 1.104, 7.136], [2.654, 9.067, 11.89], [4.382, 6.175, 8.141], [0.307, 8.926, 6.144], [2.952, 1.602, 7.618], [8.33, 0.875, 12.514], [9.87, 7.202, 13.372], [7.983, 3.211, 13.399], [7.062, 4.555, 18.071], [5.263, 8.869, 7.786], [9.592, 2.802, 11.152], [10.146, 8.723, 13.742], [6.665, 4.502, 8.934], [4.215, 8.662, 11.491], [1.777, 2.931, 9.355], [0.81, 10.486, 6.247], [7.439, 9.972, 15.871], [8.231, 9.89, 6.381], [0.438, 3.28, 15.073], [8.059, 7.84, 11.168], [2.973, 5.017, 12.582], [9.51, 6.259, 14.649], [0.596, 0.721, 8.634], [8.221, 2.355, 11.887], [9.498, 3.606, 15.799], [3.448, 6.298, 5.773], [4.139, 8.991, 5.482], [5.102, 9.964, 11.695], [2.252, 0.161, 11.653], [7.046, 2.479, 10.793], [2.056, 1.378, 8.952], [0.956, 4.591, 14.197], [9.15, 8.241, 10.002], [1.55, 3.576, 16.282], [6.914, 6.892, 10.418], [5.976, 1.44, 13.65], [9.956, 4.247, 10.499], [3.002, 0.964, 12.869], [1.498, 8.148, 5.353], [10.365, 4.466, 8.94], [7.08, 2.186, 14.519], [6.758, 9.815, 5.722], [2.825, 8.132, 7.564], [5.975, 3.352, 9.898], [8.307, 6.558, 8.233], [2.994, 7.885, 5.956], [4.105, 8.031, 9.996], [2.772, 0.606, 10.167], [2.911, 0.367, 14.382], [8.932, 0.849, 6.772], [0.958, 6.805, 13.006], [9.318, 9.075, 5.455], [3.603, 5.219, 7.034], [0.397, 2.699, 7.025], [4.455, 2.186, 7.42], [5.073, 0.924, 6.583], [5.11, 4.153, 10.963], [0.58, 4.817, 11.482], [5.297, 2.321, 8.819], [10.45, 8.149, 7.562], [1.056, 3.74, 8.134], [4.664, 7.471, 12.504], [9.045, 8.014, 8.392], [8.076, 9.159, 7.814], [2.064, 5.702, 23.587], [5.43, 4.49, 20.016], [9.06, 5.702, 23.584], [9.224, 7.251, 16.894], [4.706, 1.453, 17.787], [3.065, 2.447, 17.136], [2.031, 4.519, 19.929], [7.284, 0.432, 19.471], [9.053, 2.893, 23.643], [2.059, 0.452, 23.593], [0.311, 1.744, 23.221], [0.315, 0.49, 21.638], [5.799, 2.996, 18.608], [9.066, 9.581, 22.124], [9.065, 0.453, 23.595], [0.31, 3.216, 21.835], [3.812, 6.992, 23.22], [8.684, 8.972, 16.119], [5.303, 6.921, 19.409], [5.562, 8.142, 23.647], [7.131, 5.878, 19.543], [5.557, 0.452, 23.58], [3.588, 5.756, 19.511], [7.32, 0.485, 21.637], [2.063, 4.33, 22.116], [10.267, 2.41, 18.774], [2.392, 1.652, 18.863], [0.719, 10.072, 17.848], [1.692, 5.819, 16.135], [6.456, 9.361, 14.699], [9.057, 4.327, 22.118], [7.298, 5.738, 21.637], [1.763, 8.475, 18.339], [3.92, 0.402, 19.462], [7.609, 2.086, 18.42], [5.555, 4.332, 22.12], [2.064, 2.894, 23.644], [7.648, 7.419, 18.378], [2.062, 8.144, 23.646], [7.73, 5.956, 16.168], [2.124, 7.136, 19.95], [2.671, 6.328, 17.737], [7.316, 8.462, 21.835], [9.046, 4.92, 19.876], [5.557, 5.7, 23.598], [9.091, 10.235, 19.909], [3.8, 0.483, 21.632], [0.271, 2.029, 14.173], [5.563, 9.573, 22.116], [5.554, 2.892, 23.644], [1.394, 10.3, 14.604], [3.813, 8.458, 21.827], [2.082, 9.841, 20.012], [3.807, 1.743, 23.213], [0.441, 5.843, 19.517], [3.809, 3.206, 21.819], [5.692, 9.634, 19.885], [7.311, 6.991, 23.222], [0.315, 8.462, 21.825], [0.316, 5.739, 21.632], [7.304, 3.212, 21.825], [0.437, 0.697, 19.404], [0.315, 6.996, 23.215], [2.064, 9.58, 22.118], [3.816, 5.735, 21.636], [5.636, 8.396, 18.075], [3.753, 9.232, 18.121], [5.587, 1.663, 20.074], [7.308, 1.746, 23.216], [9.067, 8.142, 23.647], [0.673, 0.28, 11.773], [6.786, 10.025, 17.428], [4.825, 5.428, 12.403], [4.307, 4.072, 17.475], [6.513, 10.323, 12.824], [5.835, 5.268, 16.177], [5.583, 5.726, 14.278], [7.514, 8.984, 12.072], [10.388, 5.364, 17.545], [10.381, 7.602, 18.709], [3.638, 9.389, 14.555], [5.298, 7.241, 16.526], [9.08, 3.622, 17.934], [2.945, 6.754, 14.948], [4.9, 7.77, 14.588], [1.744, 8.364, 14.341], [8.319, 4.738, 14.894], [7.894, 0.99, 15.369], [0.812, 7.639, 16.23], [10.188, 0.274, 13.406], [6.738, 3.43, 15.516], [8.858, 6.852, 12.209]]}, "structure_after_r2SCAN": {"cell_angstrom": [10.5, 10.5, 29.0], "elements": "Si Si O O O Si O Si Si O O Si O O Si O O O O O O Si O O Si Si Si Si O O O Si O O O O Si O Si O O O O O Si O O O Si O O Si O Si O O Si O O O Si O Si O O O O O Si O Si O O O O Hf O Hf O Hf O O Hf O Hf Hf O O Hf O O O Hf O Hf O Hf O O O Hf O Hf O Hf Hf O Hf O O O O O O O O O O O O Hf O O O O Hf Hf O O Hf O O O Hf Hf Hf O Hf O O Hf O O O Sc O Ga Sc O O O O O O Sc O Sc Sc Ga O O Sc O O", "tags": "01101100010001111011011010111101100111011111110010010011101000001100010021211111222212222112121221111122111221211121212122121212122221222111221111111111111111111111", "positions_angstrom": [[5.265, 9.789, 6.409], [7.568, 5.736, 9.43], [3.212, 1.701, 15.376], [4.364, 3.748, 6.813], [8.572, 5.092, 10.532], [1.49, 5.412, 12.587], [2.082, 4.79, 7.464], [4.171, 7.804, 8.422], [0.012, 1.104, 7.136], [2.643, 9.172, 11.918], [4.382, 6.175, 8.141], [0.307, 8.926, 6.144], [2.952, 1.602, 7.618], [8.309, 0.955, 12.502], [9.873, 7.331, 13.308], [7.951, 3.327, 13.297], [7.074, 4.698, 17.836], [5.263, 8.869, 7.786], [9.602, 2.835, 11.122], [10.148, 8.859, 13.612], [6.665, 4.502, 8.934], [4.204, 8.809, 11.433], [1.78, 2.931, 9.354], [0.81, 10.486, 6.247], [7.444, 10.104, 15.724], [8.231, 9.89, 6.381], [0.467, 3.437, 14.91], [7.988, 7.879, 11.141], [3.018, 5.32, 12.341], [9.688, 6.377, 14.63], [0.596, 0.721, 8.634], [8.219, 2.415, 11.836], [9.505, 3.759, 15.6], [3.448, 6.298, 5.773], [4.139, 8.991, 5.482], [5.048, 10.143, 11.582], [2.238, 0.272, 11.629], [7.063, 2.477, 10.731], [2.056, 1.378, 8.952], [1.074, 4.72, 14.036], [9.136, 8.2, 10.009], [1.51, 3.743, 16.162], [6.862, 6.878, 10.412], [5.938, 1.557, 13.563], [9.947, 4.278, 10.479], [2.992, 1.123, 12.798], [1.498, 8.148, 5.353], [10.365, 4.466, 8.94], [7.046, 2.307, 14.421], [6.758, 9.815, 5.722], [2.825, 8.132, 7.564], [5.971, 3.352, 9.884], [8.307, 6.558, 8.233], [2.994, 7.885, 5.956], [4.054, 8.085, 9.984], [2.798, 0.606, 10.139], [2.908, 0.549, 14.32], [8.932, 0.849, 6.772], [0.923, 6.946, 12.821], [9.318, 9.075, 5.455], [3.603, 5.219, 7.034], [0.397, 2.699, 7.025], [4.455, 2.186, 7.42], [5.073, 0.924, 6.583], [5.123, 4.144, 10.961], [0.588, 4.877, 11.404], [5.297, 2.321, 8.819], [10.45, 8.149, 7.562], [1.056, 3.74, 8.134], [4.734, 7.66, 12.441], [9.045, 8.014, 8.392], [8.076, 9.159, 7.814], [2.088, 5.801, 23.363], [5.486, 4.582, 19.81], [9.083, 5.801, 23.36], [9.232, 7.393, 16.728], [4.668, 1.613, 17.592], [3.013, 2.658, 17.052], [2.05, 4.612, 19.714], [7.31, 0.537, 19.261], [9.076, 2.992, 23.419], [2.082, 0.55, 23.369], [0.334, 1.842, 22.997], [0.338, 0.589, 21.414], [5.832, 3.096, 18.4], [9.09, 9.68, 21.9], [9.088, 0.552, 23.371], [0.333, 3.315, 21.611], [3.835, 7.091, 22.995], [8.701, 9.124, 15.948], [5.317, 7.012, 19.215], [5.585, 8.241, 23.422], [7.154, 5.977, 19.33], [5.581, 0.55, 23.356], [3.616, 5.819, 19.245], [7.343, 0.584, 21.413], [2.086, 4.428, 21.892], [10.308, 2.513, 18.502], [2.395, 1.785, 18.748], [0.753, 10.218, 17.628], [1.604, 6.012, 15.885], [6.458, 9.488, 14.566], [9.08, 4.426, 21.894], [7.321, 5.837, 21.413], [1.771, 8.585, 18.096], [3.927, 0.509, 19.248], [7.642, 2.207, 18.242], [5.578, 4.43, 21.896], [2.088, 2.993, 23.42], [7.658, 7.529, 18.181], [2.085, 8.243, 23.421], [7.694, 6.145, 15.893], [2.178, 7.232, 19.71], [2.599, 6.382, 17.516], [7.34, 8.561, 21.61], [9.067, 5.006, 19.661], [5.58, 5.799, 23.374], [9.109, 10.339, 19.692], [3.823, 0.582, 21.408], [0.298, 2.192, 14.01], [5.586, 9.672, 21.892], [5.578, 2.991, 23.42], [1.394, 10.453, 14.508], [3.836, 8.557, 21.603], [2.095, 9.939, 19.793], [3.83, 1.841, 22.989], [0.481, 5.967, 19.296], [3.832, 3.305, 21.595], [5.709, 9.738, 19.689], [7.334, 7.09, 22.997], [0.338, 8.561, 21.6], [0.34, 5.838, 21.408], [7.328, 3.311, 21.601], [0.456, 0.804, 19.188], [0.338, 7.094, 22.991], [2.087, 9.679, 21.894], [3.839, 5.834, 21.412], [5.638, 8.496, 17.912], [3.775, 9.355, 17.916], [5.61, 1.764, 19.856], [7.331, 1.844, 22.991], [9.09, 8.241, 23.423], [0.662, 0.383, 11.715], [6.782, 10.14, 17.268], [4.903, 5.612, 12.228], [4.282, 4.264, 17.405], [6.477, 10.452, 12.71], [5.817, 5.388, 16.02], [5.551, 5.829, 14.122], [7.426, 9.11, 11.893], [10.325, 5.534, 17.348], [10.398, 7.742, 18.555], [3.657, 9.584, 14.489], [5.259, 7.337, 16.383], [9.096, 3.736, 17.739], [2.913, 6.947, 14.758], [4.892, 7.925, 14.478], [1.79, 8.546, 14.103], [8.322, 4.882, 14.725], [7.886, 1.132, 15.269], [0.835, 7.859, 16.098], [10.18, 0.409, 13.36], [6.713, 3.54, 15.424], [8.71, 6.944, 12.297]]}, "run_times": ["melt and quench of 2 cells with the learned potential PET-MAD, 64 runs (164 atoms): 4,152 to 5,146 s each on 4 vCPUs (AMD EPYC).", "r²SCAN relaxation, 127 runs (164 atoms): 97 to 1,127 s each on 16 vCPUs (AMD EPYC, Intel Xeon).", "HSE06 single point, 4 runs (164 atoms): 407 to 981 s each on 16 vCPUs (AMD EPYC, Intel Xeon)."]}